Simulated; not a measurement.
{"formula": "ZrRh2", "space_group": "P6_3/mmc", "property": "relaxed structure and formation energy", "method": {"name": "r²SCAN", "program": "dft", "known_error": "On alloys and other crystals with few anions or none in our tests, it missed measured formation enthalpies by 0.05 eV per atom and volumes by 1.5% on average. Its competing phases and elements may have used any of our builds. Put on one zero, their energies agreed within 0.13 meV per atom in nine of ten, but about one magnetic run in fifty ended in another state."}, "notes": ["A learned potential took the relaxation's first steps, and DFT finished it. No distortion of lower symmetry was looked for, except any that an order of spins or orbitals brings, so the crystal may be unstable against one.", "The hull is built from a list of measured and predicted phases of these elements, in the same method. Most of those were relaxed by a learned potential and then loosely by DFT, which in a few left the potential's cell as it was.", "In our tests the cohesive energies of 22 transition metals missed by 0.4 eV per atom on average, and a compound carries its elements' errors in proportion.", "The states at the Fermi level are averaged over about 0.1 eV.", "A label such as Rh1 counts that element's sites, in the structure's order.", "The formation energy is relative to ω-Zr (lower in r²SCAN than its usual form) and fcc Rh."], "caution": "Some of these results are doubtful; see the notes after them.", "values": {"formation_energy_eV_per_atom": -0.785, "energy_above_hull_meV_per_atom": 38, "cohesive_energy_eV_per_atom": 6.31, "band_gap_eV": 0.0, "states_at_fermi_level_per_eV_per_atom": 0.52, "unenhanced_sommerfeld_coefficient_mJ_per_K2_per_mol_of_atoms": 1.23, "density_g_per_cm3": 10.25, "volume_Å3_per_atom": 16.04, "magnetic_order": "none", "dimensions_of_bonding": 3, "is_polar": false, "nearest_neighbours_Å": {"Zr–Rh": 2.59, "Rh–Rh": 2.76}, "neighbours": {"Zr": "11 Rh (3 at 2.59, 2 at 2.76 and 6 at 2.93 Å)", "Rh1": "8 Rh (2 at 2.76 and 6 at 2.93 Å) and 6 Zr at 2.93 Å", "Rh2": "5 Zr (3 at 2.59 and 2 at 2.76 Å) and 6 Rh at 2.93 Å"}, "shortest_distances_of_other_pairs_Å": {"Zr–Zr": 3.79}, "lowest_mixture_of_other_formulas": [{"formula": "Zr3Rh5", "space_group": "Cmcm", "share_of_atoms": 0.667, "formation_energy_eV_per_atom": -0.865, "structure_is_from": "the Materials Project"}, {"formula": "ZrRh3", "space_group": "Pm-3m", "share_of_atoms": 0.333, "formation_energy_eV_per_atom": -0.74, "structure_is_from": "the Materials Project"}], "energy_above_that_mixture_meV_per_atom": 38}, "structure": {"cell": {"a": 4.485, "c": 5.525}, "sites": [["Zr", "2c", "1/3", "2/3", 0.25], ["Rh", "2a", 0, 0, 0], ["Rh", "2d", "1/3", "2/3", 0.75]], "relaxed_in": "r²SCAN", "before_relaxation": {"source": "a calculated one from the Alexandria database", "space_group": "P6_3/mmc", "cell": {"a": 4.523, "c": 5.583}, "sites": [["Zr", "2c", "1/3", "2/3", 0.25], ["Rh", "2a", 0, 0, 0], ["Rh", "2d", "1/3", "2/3", 0.75]]}}, "notes_on_the_results": {"notes": ["Another structure of this formula, one from OQMD in space group Pnma, lies 16 meV per atom below the crystal. That structure has a formation energy of −0.801 eV per atom and 16.1 Å³ per atom, and is listed with 12 atoms in its primitive cell. On its own mesh of k-points, that structure's gap is zero in r²SCAN.", "No lower state came from starting with parallel or opposed spins."]}, "run_times": {"relaxation_and_ground_state": ["The learned potential PET-MAD, first guess at the structure, which DFT may not use (6 atoms): 10 s on 4 vCPUs (AMD EPYC).", "r²SCAN single point, 9 runs: from 4 s (6 atoms, 448 k-points, light settings) to 21 s (12 atoms, 256 k-points, spin-polarised, light settings) on 4 vCPUs, summing to 1.7 min.", "r²SCAN single point, 3 runs (12 atoms, spin-polarised, light settings): from 6 s (224 k-points) to 16 s (256 k-points) on 16 vCPUs, summing to 31 s.", "r²SCAN relaxation (6 atoms, 567 k-points, 4 steps): 19 s on 4 vCPUs (Intel Xeon).", "r²SCAN single point with band energies (6 atoms, 567 k-points, bands at 201 k-points): 14 s on 4 vCPUs (Intel Xeon).", "Together these used 18 vCPU-minutes."]}}